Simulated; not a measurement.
{"formula": "Ca2AuZn3Ge4", "space_group": "P-4m2", "property": "Bader charges", "method": {"name": "r²SCAN, with Bader's analysis of the density", "program": "our DFT code", "known_error": "In our tests on over 100 crystals, our DFT code's and VASP's mean charges of an element differed by 0.01 e in the median, and by about 0.3 e at most, in perchlorates, where our DFT code's match a calculation with all the electrons."}, "notes": ["Sites are numbered by element in the order of the structure's list, and are given only where an element's atoms differ by 0.05 e or more.", "A Bader charge is not an oxidation state: in a salt it's usually smaller, and in an alloy it also counts how the atoms share the space.", "Our own script averages the atoms' charges, and gives any maximum of the density on a bond between two like atoms of a non-metal or metalloid to those atoms.", "Electrons between the atoms, as in an electride, count as an atom's unless the density has a maximum there.", "The values leave out spin–orbit coupling."], "structure": {"cell": {"a": 4.253, "c": 10.731}, "sites": [["Ca", "2g", 0, 0.5, 0.2438], ["Au", "1a", 0, 0, 0], ["Zn", "1b", 0.5, 0.5, 0], ["Zn", "2g", 0, 0.5, 0.6353], ["Ge", "1c", 0.5, 0.5, 0.5], ["Ge", "1d", 0, 0, 0.5], ["Ge", "2g", 0, 0.5, 0.8602]], "relaxed_in": "r²SCAN", "starting_structure": "a calculated one from the Alexandria database"}, "values": {"mean_charges_e": {"Ca": 1.43, "Au": -0.85, "Zn": 0.06, "Ge": -0.55}, "charges_of_unlike_sites_e": {"Zn1": 0.28, "Zn2": -0.05, "Ge1": -0.49, "Ge2": -0.5, "Ge3": -0.6}, "mean_basin_volumes_Å3": {"Ca": 14.5, "Au": 24.4, "Zn": 16.4, "Ge": 22.8}}, "ground_state": {"method": "r²SCAN", "program": "our DFT code", "energy_above_hull_meV_per_atom": 57, "magnetic_order": "none"}, "run_times": {"this_property": ["Our DFT code, r²SCAN single point with Bader charges (10 atoms, 432 k-points): 40 s on 4 vCPUs (AMD EPYC)."]}}